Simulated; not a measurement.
{"formula": "C7H7BrO", "space_group": "P2_1", "property": "refractive index and optical absorption", "method": {"name": "r²SCAN+rVV10 by independent particles, moved to HSE06's gap, without excitons, local fields, phonons or spin–orbit coupling", "program": "dft", "known_error": "In our tests on three crystals of molecules or rare-gas atoms the refractive index was 6 to 9% too high, partly because their relaxed cells are denser than the measured ones."}, "notes": ["The onsets rest on HSE06's gap, which is too narrow in such crystals, and leave out excitons, which lower a real edge and so take back much of that error, or reverse it. In our two tests, that gap lay 0.3 and 0.4 eV above the measured edge of absorption.", "Coordinates of k are in the reciprocal axes of the conventional cell.", "The remaining notes are on the crystal's structure and ground state.", "In a crystal of molecules, the gap in r²SCAN+rVV10 was typically 35 to 45% narrower than by G₀W₀ in our tests."], "values": {"refractive_index_at_long_wavelengths": 1.77, "electronic_permittivity": 3.14, "refractive_index_at_589_nm": 1.81, "refractive_index_at_589_nm_by_polarisation": {"along b": 1.77, "along a": 1.84, "perpendicular to the ab plane": 1.84}, "birefringence_at_long_wavelengths": 0.066, "birefringence_at_589_nm": 0.071, "abbe_number": 25, "onset_of_direct_absorption_at_1_per_μm_eV": 4.89, "onset_above_band_gap_eV": 0.36, "onset_of_direct_absorption_at_10_per_μm_eV": 4.93, "direct_absorption_at_589_nm_per_μm": 0, "efficiency_of_an_ideal_solar_cell_0.5_μm_thick_by_direct_absorption_percent": 0.0}, "structure": {"cell": {"a": 5.969, "b": 4.731, "c": 12.087, "beta": 101}, "sites": [["C", "2a", 0.0145, 0, 0.1565], ["C", "2a", 0.0384, 0.7115, 0.6346], ["C", "2a", 0.1453, 0.2913, 0.3177], ["C", "2a", 0.1702, 0.4122, 0.7966], ["C", "2a", 0.1733, 0.1907, 0.2133], ["C", "2a", 0.1957, 0.5221, 0.6928], ["C", "2a", 0.3388, 0.1975, 0.854], ["H", "2a", 0.0349, 0.9202, 0.0748], ["H", "2a", 0.0602, 0.796, 0.554], ["H", "2a", 0.268, -0.0152, 0.8377], ["H", "2a", 0.3164, 0.257, 0.1764], ["H", "2a", 0.3413, 0.4607, 0.6566], ["H", "2a", 0.4943, 0.2091, 0.8184], ["H", "2a", 0.4655, 0.4137, 0.9895], ["O", "2a", 0.3917, 0.2276, 0.9736], ["Br", "2a", 0.3614, 0.5459, 0.4]], "relaxed_in": "r²SCAN+rVV10", "starting_structure": "a measured one from the Crystallography Open Database"}, "ground_state": {"method": "r²SCAN+rVV10", "program": "dft", "energy_above_hull_meV_per_atom": 193, "magnetic_order": "none"}, "notes_on_the_results": {"notes": ["Every transition is moved up by 0.79 eV, which makes the least direct gap 4.89 eV, as in HSE06. The band gap in HSE06 is 4.53 eV, and without phonons nothing is absorbed between the two.", "The transition across r²SCAN+rVV10's least direct gap, at a point near k = (0.5, 0.45, −0.5), is allowed: its Kane energy 2|p|²/m is 1.05 eV, as a mean over polarisations. Several states lie at each end, and the Kane energy is summed over those at one end.", "Some polarisation reaches 1 per μm at 4.89 eV, and at 4.98 eV all of them do, a spread of 0.09 eV. The first polarisation lies at 42° from a and the last at 30° from c, 89° apart.", "Up to 12 eV, the mean ε₂, smoothed by 0.1 eV, has peaks of 4.7 at 6.1 eV, 1.1 at 8.1 eV, 2.4 at 9.6 eV and 3.0 at 11.0 eV.", "The remaining notes are on the crystal's structure and ground state.", "Its volume ends 6% smaller than in the measured structure from which it began. The calculation leaves out thermal and zero-point expansion."]}, "run_times": {"this_property": ["HSE06 single point with band energies (32 atoms, 18 k-points, bands at 10 k-points): 19 s on 16 vCPUs (AMD EPYC).", "r²SCAN+rVV10 single point with independent-particle optics (32 atoms, 50 k-points, 128 bands, k·p interpolation between the k-points): 22 s on 16 vCPUs (AMD EPYC).", "r²SCAN+rVV10 single point with independent-particle optics (32 atoms, 50 k-points, 1 k-point for the optics, 50 empty bands): 19 s on 16 vCPUs (AMD EPYC).", "Together these used 16 vCPU-minutes."]}}